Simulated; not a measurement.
{"formula": "C8H6N2O2", "space_group": "P-1", "property": "band gap", "method": {"name": "HSE06, without phonons or spin–orbit coupling, but for the values that name the coupling", "program": "dft", "known_error": ""}, "notes": ["Coordinates of k are in the reciprocal axes of the conventional cell."], "values": {"band_gap_eV": 2.81, "gap_type": "direct", "valence_top_at": "zone-boundary point k = (0, 0, 0.5)", "conduction_bottom_at": "zone-boundary point k = (0, 0, 0.5)", "least_direct_gap_eV": 2.81, "band_gap_with_spin_orbit_eV": 2.81}, "structure": {"cell": {"a": 3.684, "b": 9.792, "c": 10.125, "alpha": 103.92, "beta": 96.42, "gamma": 98.84}, "sites": [["C", "2i", 0.1066, 0.3015, 0.1667], ["C", "2i", 0.2141, 0.1719, 0.127], ["C", "2i", 0.1981, 0.2757, 0.9521], ["C", "2i", 0.2232, 0.3303, 0.8365], ["C", "2i", 0.2708, 0.1546, 0.9891], ["C", "2i", 0.303, 0.2661, 0.7104], ["C", "2i", 0.3541, 0.3561, 0.6114], ["C", "2i", 0.3523, 0.1227, 0.6757], ["H", "2i", 0.0283, 0.3599, 0.2604], ["H", "2i", 0.182, 0.4398, 0.8497], ["H", "2i", 0.2496, 0.0999, 0.191], ["H", "2i", 0.3598, 0.066, 0.9235], ["H", "2i", 0.4923, 0.8042, 0.5343], ["H", "2i", 0.4607, 0.6337, 0.5655], ["O", "2i", 0.098, 0.3661, 0.0638], ["O", "2i", 0.3041, 0.4813, 0.6436], ["N", "2i", 0.3917, 0.0045, 0.6468], ["N", "2i", 0.4596, 0.2974, 0.4919]], "relaxed_in": "r²SCAN+rVV10", "starting_structure": "a measured one from the Crystallography Open Database"}, "ground_state": {"method": "r²SCAN+rVV10", "program": "dft", "energy_above_hull_meV_per_atom": 299, "band_gap_eV": 2.18, "magnetic_order": "none"}, "notes_on_the_results": {"notes": ["The valence bands are as high at Γ, to within 0.01 eV.", "Spin–orbit coupling doesn't change the gap in r²SCAN on this structure, and so is taken not to change HSE06's.", "The remaining notes are on the crystal's structure and ground state.", "Its volume ends 9% smaller than in the measured structure from which it began. The calculation leaves out thermal and zero-point expansion."]}, "run_times": {"this_property": ["HSE06 single point with band energies (36 atoms, 24 k-points, bands at 4 k-points): 34 s on 16 vCPUs (Intel Xeon).", "r²SCAN single point, 2 runs (36 atoms): 6 s (24 k-points) and 21 s (128 k-points) on 16 vCPUs (Intel Xeon).", "r²SCAN single point with band energies, 2 runs (36 atoms, 24 k-points): 8 s (bands at 16 k-points) and 17 s (bands at 84 k-points) on 16 vCPUs (Intel Xeon).", "r²SCAN+SOC single point with band energies (36 atoms, 24 k-points, with a search for the band edges over many further k-points): 13 s on 16 vCPUs (AMD EPYC).", "Together these used 26 vCPU-minutes.", "Of these, the runs added for a study of the band edges with spin–orbit coupling (methods run: r²SCAN, r²SCAN+SOC) used 17 vCPU-minutes.", "A calculation may also rest on runs that weren't added for it."]}}